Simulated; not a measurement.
{"formula": "RbLuAs2S7", "space_group": "C2", "property": "electric field gradients and quadrupole couplings", "method": {"name": "r²SCAN+rVV10", "program": "dft", "known_error": "In our tests on 74 crystals, 83 quadrupole couplings of various elements lay typically 10% from the measured ones, and within 25% four times in five, though small ones can be far off."}, "notes": ["The gradients are for atoms at rest. Vzz is the tensor's principal value of largest size. A coupling is the size of eQVzz/h, for the isotope's tabulated quadrupole moment Q (Stone, IAEA, INDC(NDS)-0833, 2021). A site's number counts its element's sites in the structure's order.", "Spin–orbit coupling is left out, which can move the gradients at and beside Lu. In our tests it moved some heavy elements' by next to nothing, and Bi's in Bi₂Se₃ by over half.", "The remaining notes are on the crystal's structure and ground state.", "The gap in r²SCAN+rVV10 is typically 20 to 30% too narrow, by our tests."], "values": {"sites": {"Rb": {"Vzz_1e21_V_per_m2": 2.69, "asymmetry": 0.49, "isotope": "87Rb", "quadrupole_coupling_size_MHz": 8.7, "highest_NQR_line_MHz": 4.52}, "Lu": {"Vzz_1e21_V_per_m2": -5.21, "asymmetry": 0.3, "isotope": "175Lu", "quadrupole_coupling_size_MHz": 439, "highest_NQR_line_MHz": 93.3}, "As": {"Vzz_1e21_V_per_m2": 8.12, "asymmetry": 0.09, "Vzz_axis": "towards a neighbouring S", "isotope": "75As", "quadrupole_coupling_size_MHz": 61.1, "highest_NQR_line_MHz": 30.6}, "S1": {"Vzz_1e21_V_per_m2": -21.6, "asymmetry": 0.44, "isotope": "33S", "quadrupole_coupling_size_MHz": 36.3, "highest_NQR_line_MHz": 18.7}, "S2": {"Vzz_1e21_V_per_m2": 22.8, "asymmetry": 0.08, "isotope": "33S", "quadrupole_coupling_size_MHz": 38.2, "highest_NQR_line_MHz": 19.1}, "S3": {"Vzz_1e21_V_per_m2": 21.0, "asymmetry": 0.04, "isotope": "33S", "quadrupole_coupling_size_MHz": 35.3, "highest_NQR_line_MHz": 17.7}, "S4": {"Vzz_1e21_V_per_m2": 22.2, "asymmetry": 0.1, "isotope": "33S", "quadrupole_coupling_size_MHz": 37.2, "highest_NQR_line_MHz": 18.6}}}, "structure": {"cell": {"a": 9.104, "b": 10.212, "c": 6.482, "beta": 98.76}, "sites": [["Rb", "2a", 0, 0, 0], ["Lu", "2b", 0, 0.6158, 0.5], ["As", "4c", 0.1964, 0.265, 0.5918], ["S", "2b", 0, 0.1283, 0.5], ["S", "4c", 0.1334, 0.4316, 0.7584], ["S", "4c", 0.162, 0.6425, 0.1934], ["S", "4c", 0.2012, 0.7907, 0.6816]], "relaxed_in": "r²SCAN+rVV10", "starting_structure": "a calculated one from the Open Quantum Materials Database"}, "ground_state": {"method": "r²SCAN+rVV10", "program": "dft", "energy_above_hull_meV_per_atom": 53, "magnetic_order": "none"}, "notes_on_the_results": {"notes": ["Among the atoms of As, Vzz lies along 2 different directions.", "By Löwdin's projections, As's p orbital along the axis of Vzz holds 0.91 electrons, and the two across it 0.91 each on average. These counts move charge from anions to cations, so they compare only between sites with like neighbours, and to about 0.03 electron. In our tests an imbalance of under 0.2 electron followed the gradient poorly."]}, "run_times": {"this_property": ["r²SCAN+rVV10 single point with electric field gradients (11 atoms, 144 k-points): 8 s on 16 vCPUs (AMD EPYC).", "r²SCAN+rVV10 single point (11 atoms, 144 k-points): 9 s on 16 vCPUs (AMD EPYC).", "Together these used 4.5 vCPU-minutes."]}}